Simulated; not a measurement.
{"formula": "Sc4Ni2PtAu", "space_group": "R-3m", "property": "plasma frequency and Fermi velocity", "method": {"name": "r²SCAN", "program": "The DFT code and BoltzTraP2 26.3.1", "known_error": "In our tests on 28 metals, its plasma frequencies missed the measured ones by 13% in the median and were mostly too high, most of all in the magnets Fe and FeSn, at 1.7 and 2.6 times the measured."}, "notes": ["BoltzTraP2 interpolated the bands from 396 irreducible k-points. The sums over the Fermi surface are at 300 K, without spin–orbit coupling. The plasma frequency is Drude's, unscreened. All electrons are taken to have one mean free path λ, which isn't calculated. Correlations that make electrons heavier are left out.", "These are the figures of the magnetic order that is given, and can change much with that order."], "caution": "The crystal's structure or ground state is in some doubt; see the notes after the results.", "structure": {"cell": {"a": 4.591, "c": 22.582}, "sites": [["Sc", "6c", 0, 0, 0.1227], ["Sc", "6c", 0, 0, 0.3734], ["Ni", "6c", 0, 0, 0.2527], ["Pt", "3a", 0, 0, 0], ["Au", "3b", 0, 0, 0.5]], "relaxed_in": "r²SCAN", "starting_structure": "a calculated one from the Alexandria database"}, "values": {"plasma_frequency_eV": 4.74, "rms_fermi_velocity_1e5_m_per_s": 5.15, "resistivity_times_mean_free_path_1e-16_ohm_m2": 12.0, "lowest_plasma_frequency_eV": 4.7, "highest_plasma_frequency_eV": 4.76, "resistivity_times_mean_free_path_along_best_axis_1e-16_ohm_m2": 11.8, "resistivity_times_mean_free_path_along_worst_axis_1e-16_ohm_m2": 12.2}, "ground_state": {"method": "r²SCAN", "program": "dft", "energy_above_hull_meV_per_atom": 24, "magnetic_order": "antiferromagnetic", "kind_of_order_is_decided_in_this_method": false}, "notes_on_the_results": {"notes": ["The plasma frequency is 4.76 eV in the ab plane and 4.70 along c, with a root mean square of 4.74. On their own k-mesh, these sums have 0.56 states per eV and atom at the Fermi level.", "The resistivity times λ is 11.8 × 10⁻¹⁶ Ω m² in the ab plane and 12.2 along c, with a harmonic mean of 12.0.", "The remaining notes are on the crystal's structure and ground state.", "The magnetic order is undecided, since the lowest states are too close to rank with confidence. Only some starts reach its moments, and DFT often gives such a metal moments that the real one lacks, so this one's may not be real."]}, "run_times": {"this_property": ["r²SCAN single point with band energies, 5 runs (8 atoms, 864 k-points, spin-polarised): from 22 s (bands at 58 k-points) to 50 s (bands at 320 k-points) on 16 vCPUs (AMD EPYC), summing to 2.9 min.", "BoltzTraP2, band interpolation and Boltzmann transport, 3 runs (8 atoms, 10 bands): from 7 s (58 irreducible k-points) to 11 s (144 irreducible k-points) on 4 vCPUs (AMD EPYC), summing to 27 s.", "Together these used 48 vCPU-minutes."]}}